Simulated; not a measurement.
{"formula": "CsZn2In2F7", "space_group": "R32", "property": "relaxed structure and formation energy", "method": {"name": "r²SCAN", "program": "dft", "known_error": "On oxides and halides in our tests, it missed measured formation enthalpies by 0.07 eV per atom and volumes by 1% on average. Its competing phases and elements may have used any of our builds. Put on one zero, their energies agreed within 0.13 meV per atom in nine of ten, but about one magnetic run in fifty ended in another state."}, "notes": ["The hull is built from a list of measured and predicted phases of these elements, in the same method. Most of those were relaxed by a learned potential and then loosely by DFT, which in a few left the potential's cell as it was.", "A label such as F1 counts that element's sites, in the structure's order.", "The formation energy is relative to bcc Cs, hcp Zn, tetragonal In and F₂ molecules.", "Our list of phases has no other structure of this formula, so none was compared.", "The gap of a halide in r²SCAN is typically 25 to 35% too narrow, by our tests."], "values": {"formation_energy_eV_per_atom": -2.36, "energy_above_hull_meV_per_atom": 94, "cohesive_energy_eV_per_atom": 3.58, "band_gap_eV": 1.84, "gap_is_direct": false, "least_direct_gap_eV": 2.52, "density_g_per_cm3": 4.25, "volume_Å3_per_atom": 20.38, "magnetic_order": "none", "dimensions_of_bonding": 3, "is_polar": false, "nearest_neighbours_Å": {"Zn–F": 1.89, "In–F": 2.27, "Cs–F": 3.17}, "neighbours": {"Cs": "12 F (6 at 3.17 and 6 at 3.58 Å)", "Zn": "4 F (3 at 1.89 and 1 at 1.92 Å) [ZnF₄ tetrahedron, angles 104 to 114°]", "In": "3 F at 2.27 Å [InF₃ trigonal pyramid]", "F1": "2 Zn at 1.92 Å (180° apart)", "F2": "1 Zn at 1.89 Å, 1 In at 2.27 Å (Zn–F–In 121°) and 2 Cs at 3.17 and 3.58 Å"}, "shortest_distances_of_other_pairs_Å": {"Zn–In": 3.63, "Zn–Zn": 3.85, "In–In": 3.85, "Cs–Zn": 4.0}, "lowest_mixture_of_other_formulas": [{"formula": "CsZnInF6", "space_group": "Pnma", "share_of_atoms": 0.5, "formation_energy_eV_per_atom": -2.837, "structure_is_by_analogy": true}, {"formula": "ZnF2", "space_group": "P4_2/mnm", "share_of_atoms": 0.25, "formation_energy_eV_per_atom": -2.591, "structure_is_from": "the Materials Project"}, {"formula": "CsZnF3", "space_group": "R-3m", "share_of_atoms": 0.139, "formation_energy_eV_per_atom": -2.793, "structure_is_from": "our own calculations"}, {"formula": "In", "share_of_atoms": 0.111}], "energy_above_that_mixture_meV_per_atom": 94}, "structure": {"cell": {"a": 5.997, "c": 23.556}, "sites": [["Cs", "3a", 0, 0, 0], ["Zn", "6c", 0, 0, 0.4183], ["In", "6c", 0, 0, 0.2023], ["F", "3b", 0, 0, 0.5], ["F", "18f", 0.0163, 0.4698, 0.9344]], "relaxed_in": "r²SCAN", "before_relaxation": {"source": "a calculated one from the Alexandria database", "space_group": "R32", "cell": {"a": 6.116, "c": 25.286}, "sites": [["Cs", "3a", 0, 0, 0], ["Zn", "6c", 0, 0, 0.4223], ["In", "6c", 0, 0, 0.2051], ["F", "3b", 0, 0, 0.5], ["F", "18f", 0.0049, 0.4228, 0.9309]]}}, "notes_on_the_results": {"notes": ["DFT reaches this structure both by itself and after a learned potential has taken the relaxation's first steps. No distortion of lower symmetry was looked for, except any that an order of spins or orbitals brings, so the crystal may be unstable against one.", "Through its 4 F, Zn shares corners with 1 Zn (Zn–F–Zn 180°) and 3 In. Through its 3 F, In shares corners with 3 Zn. That count leaves out Cs.", "No moments survive from a start with parallel spins.", "The band gap is indirect, from Γ to a point near k = (0.34, 0.33, 0.01). The least direct gap lies at the zone-boundary point k = (0, 0, 1.5). Here k is in the reciprocal axes of the conventional cell."]}, "run_times": {"relaxation_and_ground_state": ["The learned potential PET-MAD, first guess at the structure, which DFT may not use (12 atoms): 8 s on 4 vCPUs (AMD EPYC).", "r²SCAN single point, 3 runs (12 atoms): from 13 s (49 k-points, spin-polarised) to 24 s (196 k-points) on 4 vCPUs (Intel Xeon), summing to 54 s.", "r²SCAN relaxation, 3 runs (12 atoms): from 11 s (36 k-points, 2 steps) to 17 s (49 k-points, 9 steps) on 4 vCPUs (Intel Xeon), summing to 44 s.", "r²SCAN single point with band energies, 3 runs (12 atoms, 49 k-points): from 17 s (bands at 49 k-points) to 22 s (bands at 28 k-points) on 4 vCPUs (Intel Xeon), summing to 58 s.", "Together these used 11 vCPU-minutes."]}}